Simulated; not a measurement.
{"series": "Zr(CH3O)(MeCp)2(CH3)* → Zr(cyclo[C(CH2)CHCHCHCH])(CH3O)(MeCp)(CH3)* + H* (MeCp is methylcyclopentadienyl, C6H7), on the clean faces of conductors", "what_changes": "the face", "about": "These values are gathered from the members' own records, and the series may have further members that aren't given here. A pair of members is compared in the methods that have both. The methods disagree on it if two put it in opposite orders, each by more than any stated margin, and it's otherwise too close to tell if one is within that margin. Signs are counted likewise. A percentage is null where the mean size is within the margin. Agreement between methods doesn't show that they're right.", "quantities": [{"quantity": "the reaction's energy, in eV", "methods_and_checks": ["Plane-wave PAW DFT. rev-vdW-DF2 made the structures and vibrations, from starts that learned potentials proposed, and r²SCAN+rVV10, optB88-vdW and RPBE are single points on those structures. optB88-vdW is close kin to rev-vdW-DF2, so their agreement shows little, and RPBE has no dispersion, so it binds large fragments too weakly. A star marks what is adsorbed. Each fragment is alone in its cell on a clean face, where a film that grows is crowded and rough. Energies are electronic, with no zero-point energy unless they say so. Against 9 binding energies of H, O and small molecules on Ru, Rh and Ir, derived from measurements, the mean absolute error was 0.33 eV (29% of the mean size) in rev-vdW-DF2, 0.49 (43%) in r²SCAN+rVV10, 0.33 (29%) in optB88-vdW and 0.29 (25%) in RPBE. In rev-vdW-DF2, all of them were too strong. RPBE's error is mostly that of NH₃ and two alkanes, which it binds too weakly or not at all. In rev-vdW-DF2, 7 differences between them of over 0.2 eV (0.61 on average) were 25% off, and 100% had the right sign. So rev-vdW-DF2 missed our pass mark (0.2 eV and 25%, with differences under 50% off and 85% right in sign). Trends between faces are barely tested. No measured case had a halogen, a precursor or a large ligand, or was on Mo or a compound. In all 26 whole reactions that were checked against tabulated enthalpies (of metal halides, carbonyls and RuO₄), all four methods put the way from the gaseous precursor to the film too far uphill, by a mean 1.6 to 1.9 eV a molecule (47% to 57% of the mean size). Their spread doesn't show this error, and how it's shared among the steps is unknown."], "members": [{"member": "D0₂₃-ZrAl₃(110)", "note": "Zr(CH3O)(MeCp)2(CH3)* is taken as it lands from the gas, with no full bond from its Zr to the slab. A form with one may be much lower, and may be the one in which it lands on another face.", "rev-vdW-DF2": -0.02, "r²SCAN+rVV10": -0.02, "optB88-vdW": -0.03, "RPBE": 0.18}, {"member": "ZrSi₂(021)", "note": "Zr(CH3O)(MeCp)2(CH3)* is taken as it lands from the gas, with no full bond from its Zr to the slab. A form with one may be much lower, and may be the one in which it lands on another face.", "rev-vdW-DF2": -0.06, "r²SCAN+rVV10": -0.04, "optB88-vdW": -0.09, "RPBE": -0.15}], "agreement": {"margin": 0.05, "all methods but RPBE": {"on_each_member's_sign": {"agree": 0, "disagree": 0, "too_close_to_tell": 2}, "on_each_pair's_order": {"agree": 0, "disagree": 0, "too_close_to_tell": 1}}, "all methods": {"on_each_member's_sign": {"agree": 0, "disagree": 0, "too_close_to_tell": 2}, "on_each_pair's_order": {"agree": 0, "disagree": 0, "too_close_to_tell": 1}}, "r²SCAN+rVV10 against rev-vdW-DF2": {"on_each_member's_sign": {"agree": 0, "disagree": 0, "too_close_to_tell": 2}, "on_each_pair's_order": {"agree": 0, "disagree": 0, "too_close_to_tell": 1}, "mean_difference": 0.01, "mean_absolute_difference_as_percent_of_the_mean_size": null, "mean_absolute_difference_in_changes_between_members_as_percent_of_their_mean_size": null}, "optB88-vdW against rev-vdW-DF2": {"on_each_member's_sign": {"agree": 1, "disagree": 0, "too_close_to_tell": 1}, "on_each_pair's_order": {"agree": 0, "disagree": 0, "too_close_to_tell": 1}, "mean_difference": -0.02, "mean_absolute_difference_as_percent_of_the_mean_size": null, "mean_absolute_difference_in_changes_between_members_as_percent_of_their_mean_size": null}, "RPBE against rev-vdW-DF2": {"on_each_member's_sign": {"agree": 1, "disagree": 0, "too_close_to_tell": 1}, "on_each_pair's_order": {"agree": 0, "disagree": 0, "too_close_to_tell": 1}, "mean_difference": 0.055, "mean_absolute_difference_as_percent_of_the_mean_size": null, "mean_absolute_difference_in_changes_between_members_as_percent_of_their_mean_size": null}}}, {"quantity": "the barrier, as the rise from the reactants to the highest of them, the top and the products, in eV", "methods_and_checks": ["Plane-wave PAW DFT. rev-vdW-DF2 made the structures and vibrations, from starts that learned potentials proposed, and r²SCAN+rVV10, optB88-vdW and RPBE are single points on those structures. optB88-vdW is close kin to rev-vdW-DF2, so their agreement shows little, and RPBE has no dispersion, so it binds large fragments too weakly. A star marks what is adsorbed. Each fragment is alone in its cell on a clean face, where a film that grows is crowded and rough. Energies are electronic, with no zero-point energy unless they say so. Against 15 barriers of small molecules on Ru, Rh, Ir and NiAl, derived from measurements (three are those of functionals that match molecular beams, one of them RPBE), the mean absolute error was 0.41 eV (46% of the mean size) in rev-vdW-DF2, 0.50 (55%) in r²SCAN+rVV10, 0.35 (39%) in optB88-vdW and 0.16 (18%) in RPBE. On average rev-vdW-DF2 put the 7 from the gas 0.56 eV (77%) too low, the 5 splittings on the surface 0.29 eV (31%) too low and the 3 recombinations 0.28 eV (22%) too high. In rev-vdW-DF2, 29 differences between them of over 0.2 eV (0.87 on average) were 58% off, and 86% had the right sign. So rev-vdW-DF2 missed our pass mark (0.2 eV and 25%, with differences under 50% off and 85% right in sign). RPBE met it. Trends between faces are barely tested. No measured case had a halogen, a precursor or a large ligand, or was on Mo or a silicide. In all 26 whole reactions that were checked against tabulated enthalpies (of metal halides, carbonyls and RuO₄), all four methods put the way from the gaseous precursor to the film too far uphill, by a mean 1.6 to 1.9 eV a molecule (47% to 57% of the mean size). Their spread doesn't show this error, and how it's shared among the steps is unknown."], "members": [{"member": "D0₂₃-ZrAl₃(110)", "note": "Zr(CH3O)(MeCp)2(CH3)* is taken as it lands from the gas, with no full bond from its Zr to the slab. A form with one may be much lower, and may be the one in which it lands on another face.", "rev-vdW-DF2": 1.58, "r²SCAN+rVV10": 1.63, "optB88-vdW": 1.64, "RPBE": 1.76}, {"member": "ZrSi₂(021)", "note": "Zr(CH3O)(MeCp)2(CH3)* is taken as it lands from the gas, with no full bond from its Zr to the slab. A form with one may be much lower, and may be the one in which it lands on another face.", "rev-vdW-DF2": 1.41, "r²SCAN+rVV10": 1.49, "optB88-vdW": 1.46, "RPBE": 1.73}], "agreement": {"margin": 0.05, "all methods but RPBE": {"on_each_member's_sign": {"agree": 2, "disagree": 0}, "on_each_pair's_order": {"agree": 1, "disagree": 0}}, "all methods": {"on_each_member's_sign": {"agree": 2, "disagree": 0}, "on_each_pair's_order": {"agree": 0, "disagree": 0, "too_close_to_tell": 1}}, "r²SCAN+rVV10 against rev-vdW-DF2": {"on_each_member's_sign": {"agree": 2, "disagree": 0}, "on_each_pair's_order": {"agree": 1, "disagree": 0}, "mean_difference": 0.065, "mean_absolute_difference_as_percent_of_the_mean_size": 4.3, "mean_absolute_difference_in_changes_between_members_as_percent_of_their_mean_size": 17.6}, "optB88-vdW against rev-vdW-DF2": {"on_each_member's_sign": {"agree": 2, "disagree": 0}, "on_each_pair's_order": {"agree": 1, "disagree": 0}, "mean_difference": 0.055, "mean_absolute_difference_as_percent_of_the_mean_size": 3.7, "mean_absolute_difference_in_changes_between_members_as_percent_of_their_mean_size": 5.9}, "RPBE against rev-vdW-DF2": {"on_each_member's_sign": {"agree": 2, "disagree": 0}, "on_each_pair's_order": {"agree": 0, "disagree": 0, "too_close_to_tell": 1}, "mean_difference": 0.25, "mean_absolute_difference_as_percent_of_the_mean_size": 16.7, "mean_absolute_difference_in_changes_between_members_as_percent_of_their_mean_size": 82.4}}}]}